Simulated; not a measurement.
{"formula": "V(PO4)F", "space_group": "C2/c", "property": "lattice thermal conductivity", "of": {"temperature_K": 300}, "method": {"name": "the phonons' Boltzmann equation with three-phonon, four-phonon and isotope scattering but none by spins, and wave-like tunnelling between branches, on forces from r²SCAN+U", "program": "The DFT code, phono3py 4.13 and FourPhonon 1.3, with our own scripts for the force constants", "known_error": "In our test of r²SCAN near 300 K on 44 crystals that are bonded in three dimensions, it lay typically 13% above single crystals' measured values and 50% above polycrystals', and one in ten was off by a factor of 2. None of those was a metal or a magnet, or held hydrogen."}, "notes": ["The crystal is taken as perfectly ordered, and any mixing of its elements on one kind of site, as in a solid solution, would usually lower the conductivity, and greatly if their masses differ widely.", "The conductivity is a mean over directions, for the perfect lattice as it is at 0 K, whether or not that survives to this temperature.", "The force constants were fitted to the forces in 100 randomly displaced supercells, with Born charges found by perturbation theory with PBEsol+U, on the crystal as relaxed in that, with a U of 2.4 eV on V.", "The forces are those of the ferromagnetic state that was calculated, at 0 K. Heat that the spins carry is left out, and so is their scattering of phonons. That scattering would lower the lattice's part, above all where the spins are disordered. In our test at 300 K, MnF₂, MnO and MnTe, and NiO and Fe₂O₃ with a U, came out at 0.7 to 1.4 times their measured conductivities, but Cr₂O₃ at 3.4 times.", "The strongest bonds set the cubic forces' share, which says little of a loosely held atom.", "The carriers' medians are weighted by the heat that each mode carries, and that of the free path needn't be the product of the other two. These medians follow whichever modes still carry the heat, so more scattering can raise them.", "The carriers' speed along a direction is only its part that way, and the figures that name no direction are of the mean.", "Branches are counted from the lowest at each wavevector.", "The phonons' mesh has 490 wavevectors, and a listed mode's share of the heat is that of all its equivalent wavevectors together. The modes nearest Γ also stand for the longer waves that the mesh misses, so their shares, and those of the lowest frequencies, depend on the mesh.", "Tunnelling between branches is in the conductivity, and is left out of the shares of the heat and of the medians.", "The grains' walls are taken to scatter every phonon. The values by axis within one grain have the bulk crystal's tunnelling.", "An element's sites are numbered in the order in which the structure lists them.", "The heat capacity and the diffusivity too are the vibrations' alone.", "Wavevectors q are in the reciprocal axes of the conventional cell.", "The remaining notes are on the crystal's structure and ground state.", "r²SCAN+U can choose the wrong magnetic order, or give one to a crystal that really has none.", "A U can give moments to a compound with one d electron that really has none, as it does the metal SrVO₃, and VO₂, whose ions really pair."], "caution": "The crystal's structure or ground state is in some doubt; see the notes after the results.", "values": {"conductivity_W_per_m_K": 9.0, "conductivity_by_axis_W_per_m_K": {"a": 12, "b": 4.9, "c": 11}, "principal_conductivities_W_per_m_K": [4.9, 10, 12], "isotopically_pure_conductivity_W_per_m_K": 9.0, "conductivity_in_100_nm_grains_W_per_m_K": 6.3, "conductivity_by_axis_within_one_100_nm_grain_W_per_m_K": {"a": 8.2, "b": 3.4, "c": 7.8}, "frequency_below_which_heat_is_carried_in_100_nm_grains_cm-1": {"50%": 101, "90%": 339}, "percent_of_heat_by_the_lowest_three_branches_in_100_nm_grains": 61, "lattice_thermal_diffusivity_mm2_per_s": 3.8, "isochoric_heat_capacity_MJ_per_m3_K": 2.38, "heat_carriers": {"median_free_path_nm": 27, "median_speed_km_per_s": 3.6, "median_lifetime_ps": 6.8, "percent_of_heat_capacity_that_carries_half_the_heat": 1.4}, "heat_carriers_along_the_best_direction": {"median_speed_km_per_s": 3.4, "median_lifetime_ps": 7.6, "percent_of_heat_capacity_that_carries_half_the_heat": 0.6}, "heat_carriers_along_the_worst_direction": {"median_speed_km_per_s": 2.1, "median_lifetime_ps": 6.9, "percent_of_heat_capacity_that_carries_half_the_heat": 0.59}, "frequency_below_which_heat_is_carried_cm-1": {"50%": 84, "90%": 289}, "percent_of_heat_by_frequency_cm-1": {"0 to 50": 20, "50 to 100": 42, "100 to 150": 15, "150 to 200": 7, "200 to 250": 4, "250 to 300": 3, "300 to 350": 3, "350 to 400": 2, "over 400": 4}, "percent_of_heat_by_branch": {"1": 24, "2": 27, "3": 21, "4": 4, "5": 2, "6": 2, "7 to 42": 20}, "modes_that_carry_the_most_heat": [{"branch": 2, "at": "q = (0, 1/7, 1/7)", "equivalent_wavevectors": 4, "frequency_cm-1": 52, "speed_km_per_s": 6.2, "lifetime_ps": 21, "percent_of_heat": 2.9}, {"branch": 3, "at": "q = (0, 1/7, 0)", "equivalent_wavevectors": 2, "frequency_cm-1": 32, "speed_km_per_s": 4.5, "lifetime_ps": 76, "percent_of_heat": 2.8}, {"branch": 2, "at": "q = (0, 0, 1/7)", "equivalent_wavevectors": 2, "frequency_cm-1": 41, "speed_km_per_s": 6.6, "lifetime_ps": 27, "percent_of_heat": 2.5}, {"branch": 3, "at": "q = (1/5, 0, −1/7)", "equivalent_wavevectors": 2, "frequency_cm-1": 98, "speed_km_per_s": 9.1, "lifetime_ps": 11, "percent_of_heat": 2.4}, {"branch": 1, "at": "q = (1/5, 0, −1/7)", "equivalent_wavevectors": 2, "frequency_cm-1": 38, "speed_km_per_s": 4.6, "lifetime_ps": 38, "percent_of_heat": 2.2}, {"branch": 3, "at": "q = (1/5, 0, 0)", "equivalent_wavevectors": 2, "frequency_cm-1": 77, "speed_km_per_s": 7.3, "lifetime_ps": 16, "percent_of_heat": 2.1}, {"branch": 3, "at": "q = (0, 0, 1/7)", "equivalent_wavevectors": 2, "frequency_cm-1": 54, "speed_km_per_s": 6.9, "lifetime_ps": 19, "percent_of_heat": 1.9}, {"branch": 1, "at": "q = (1/5, 1/7, 0)", "equivalent_wavevectors": 4, "frequency_cm-1": 42, "speed_km_per_s": 4.4, "lifetime_ps": 24, "percent_of_heat": 1.8}], "heat_capacity_weighted_anharmonic_linewidth_percent_of_frequency": 1.5, "cubic_forces_at_classical_thermal_displacements_percent_of_harmonic": 14, "four_phonon_percent_of_heat_carrying_phonons_scattering": 10, "tunnelling_percent_of_conductivity": 5}, "structure": {"cell": {"a": 7.175, "b": 7.159, "c": 7.151, "beta": 118.05}, "sites": [["V", "4c", 0.25, 0.25, 0], ["P", "4e", 0, 0.1225, 0.25], ["O", "8f", 0.1044, 0.2525, 0.1537], ["O", "8f", 0.1705, 0.0069, 0.426], ["F", "4e", 0, 0.6663, 0.25]], "relaxed_in": "r²SCAN+U (U = 1 eV on V)", "starting_structure": "a calculated one from the Materials Project"}, "ground_state": {"method": "r²SCAN+U", "program": "dft", "energy_above_hull_meV_per_atom": 0, "magnetic_order": "ferromagnetic", "kind_of_order_is_decided_in_this_method": false}, "notes_on_the_results": {"notes": ["The direction of the lowest principal value lies along b.", "The conductivity would be 12% higher without four-phonon scattering, and 1% lower in the relaxation-time approximation.", "Our own correction for the longest sound waves, which phono3py's mesh samples poorly, gives 14% of the conductivity.", "Tunnelling isn't calculated again for the mean values without four-phonon scattering, with one isotope of each element and in grains, but is held at 0.48 W/(m K).", "By the fitted force constants, the lowest optical mode at Γ is 101 cm⁻¹, with 71% of its kinetic energy on O (37% on O2 and 35% on O1), 17% on F and 12% on P; and the lowest mode of the waves that double the cell, at q = (1/2, 1/2, 1/2), is 64 cm⁻¹, with 40% of its kinetic energy on V, 38% on O (23% on O2 and 15% on O1), 12% on F and 10% on P.", "A separate calculation of its harmonic spectrum, by frozen waves, found no imaginary mode at its own wavevectors.", "The remaining notes are on the crystal's structure and ground state.", "The magnetic order is undecided, since the lowest states are too close to rank with confidence.", "The gap depends on the order: in r²SCAN+U and on the same k-points, another state, with opposed spins and no net moment, has a gap that is 0.11 eV wider."]}, "run_times": {"this_property": ["Drawing of randomly displaced supercells: 2 s on 4 vCPUs (Intel Xeon).", "r²SCAN+U single point, 104 runs (spin-polarised): from 23 s (42 atoms, 18 k-points) to 1.9 min (70 atoms, 16 k-points) on 16 vCPUs (AMD EPYC), summing to 76 min.", "PBEsol+U single point, 4 runs (14 atoms, spin-polarised): from 7 s (32 k-points, light settings) to 12 s (75 k-points) on 4 vCPUs (AMD EPYC), summing to 39 s.", "PBEsol+U single point (14 atoms, 243 k-points, spin-polarised): 12 s on 16 vCPUs (AMD EPYC).", "PBEsol+U search for the lowest filling of the orbitals, 2 runs (14 atoms, 18 k-points, spin-polarised, light settings): 5 to 44 s each on 4 vCPUs (AMD EPYC).", "PBEsol+U relaxation (14 atoms, 75 k-points, spin-polarised, 6 steps): 10 s on 16 vCPUs (AMD EPYC).", "PBEsol+U single point with band energies, 2 runs (14 atoms, 243 k-points, spin-polarised): 13 s (bands at 35 k-points) and 16 s (bands at 109 k-points) on 16 vCPUs (AMD EPYC).", "PBEsol+U DFPT permittivity and Born charges with their ground state (14 atoms, 144 k-points, 576-point k-mesh for the field's response in a reduced basis, 1,280-point k-mesh for the sum of the electric susceptibility, spin-polarised): 6.6 min on 16 vCPUs (AMD EPYC).", "phono3py and FourPhonon, phonon Boltzmann transport with three-phonon scattering and randomly sampled four-phonon processes, after a fit of force constants to given forces (14 atoms, 490 three-phonon q-points): 5.9 min on 16 vCPUs (AMD EPYC).", "Together these used 24 vCPU-hours."]}}